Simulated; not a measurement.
{"formula": "ReSi", "space_group": "P2_13", "property": "relaxed structure and ground state", "method": {"name": "MS2", "program": "VASP 6.6.1", "in_general": "The crystal is relaxed with density functional theory in VASP, a plane-wave PAW code, using MS2, a meta-GGA functional, with spin. DFT starts from a learned potential's guess (PET-MAD or PET-OMat) where that lies near the starting structure, and from the starting structure too where the guess goes far. A few collinear magnetic orders are tried wherever a moment survives, and the relaxation keeps the starting symmetry unless such an order lowers it. All this is at 0 K, for perfectly ordered crystals, without zero-point energy, spin–orbit coupling, a Hubbard U or long-range dispersion forces. VASP gives the energies, forces and stresses, and our own optimiser moves the atoms and the cell, with the stress corrected for the finite cutoff. In our tests, runs on one structure settled in states up to 0.17 eV per atom apart, and volumes were up to 8% too small."}, "values": {"volume_Å3_per_atom": 13.4, "density_g_per_cm3": 13.28, "formation_energy_eV_per_atom": -0.173, "band_gap_eV": 0.0, "magnetic_order": "none"}, "structure": {"cell": {"a": 4.751}, "sites": [["Re", "4a", 0.1141, 0.1141, 0.1141], ["Si", "4a", 0.405, 0.405, 0.405]], "relaxed_in": "MS2", "starting_structure": "a measured one from the Crystallography Open Database", "before_relaxation": {"space_group": "P2_13", "cell": {"a": 4.775}, "sites": [["Re", "4a", 0.11, 0.11, 0.11], ["Si", "4a", 0.41, 0.41, 0.41]]}}, "measured": ["Measured at an unlisted temperature: a = 4.775 Å (McNees and Searcy, Journal of the American Chemical Society 77, 5290, 1955; COD 4124670). The relaxed volume is 1.5% smaller. In the measured cell, the relaxed fractional coordinates put every atom within 0.05 Å of its measured place."], "notes_on_the_results": {"notes": ["Relaxed ReSi: space group P2_13, 8 atoms in the primitive cell, 13.40 Å³ per atom, 13.28 g/cm³", "Neighbours: Re has 7 Si (1 at 2.39, 3 at 2.49 and 3 at 2.66 Å) and 6 Re at 2.91 Å. Si has 7 Re (1 at 2.39, 3 at 2.49 and 3 at 2.66 Å). The shortest Si–Si distance is 2.94 Å.", "Formation energy: −0.173 eV per atom, from hcp Re (space group P6_3/mmc) and Si (space group Fd-3m).", "Magnetism: no moments. No lower state came from starting with parallel spins.", "Band gap (MS2): none, so it is a metal. The density of states at the Fermi level, averaged over about 0.1 eV, is 0.64 per eV per atom."]}, "run_times": {"this_calculation": ["VASP, MS2 single point, 4 runs (8 atoms): from 63 s (54 k-points, spin-polarised, light settings) to 2.2 min (250 k-points, spin-polarised, light settings) on 4 vCPUs, summing to 6.5 min.", "The learned potential PET-OMat, finite-difference Hessian to precondition DFT's relaxation (8 atoms): 8 s on 4 vCPUs (Intel Xeon).", "VASP, MS2 relaxation (8 atoms, 250 k-points, 5 steps): 7.0 min on 4 vCPUs (Intel Xeon).", "VASP, MS2 single point with band energies (8 atoms, 432 k-points, bands at 69 k-points): 7.8 min on 4 vCPUs (AMD EPYC).", "Together these used 86 vCPU-minutes."]}}